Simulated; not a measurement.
{"formula": "Zn4Ga4Al", "space_group": "I4/mmm", "property": "electric field gradients and quadrupole couplings", "method": {"name": "r²SCAN", "program": "dft", "known_error": "In our tests on 74 crystals, 83 quadrupole couplings of various elements lay typically 10% from the measured ones, and within 25% four times in five, though small ones can be far off."}, "notes": ["The gradients are for atoms at rest. Vzz is the tensor's principal value of largest size. A coupling is the size of eQVzz/h, for the isotope's tabulated quadrupole moment Q (Stone, IAEA, INDC(NDS)-0833, 2021)."], "caution": "Some of these results are doubtful; see the notes after them.", "structure": {"cell": {"a": 8.552, "c": 3.906}, "sites": [["Zn", "8i", 0.341, 0, 0], ["Ga", "8h", 0.3322, 0.3322, 0], ["Al", "2a", 0, 0, 0]], "relaxed_in": "r²SCAN", "starting_structure": "a calculated one from the Alexandria database"}, "values": {"sites": {"Zn": {"Vzz_1e21_V_per_m2": -0.67, "asymmetry": 0.47, "isotope": "67Zn", "quadrupole_coupling_size_MHz": 1.99, "highest_NQR_line_MHz": 0.573}, "Ga": {"Vzz_1e21_V_per_m2": 1.38, "asymmetry": 0.83, "isotope": "69Ga", "quadrupole_coupling_size_MHz": 5.71, "highest_NQR_line_MHz": 3.16}, "Al": {"Vzz_1e21_V_per_m2": -0.17, "asymmetry": 0.0, "Vzz_axis": "along c", "isotope": "27Al", "quadrupole_coupling_size_MHz": 0.587, "highest_NQR_line_MHz": 0.176}}}, "ground_state": {"method": "r²SCAN", "program": "dft", "energy_above_hull_meV_per_atom": 95, "magnetic_order": "none"}, "notes_on_the_results": {"notes": ["At Al, a coarser mesh of k-points changes the gradient by 19%.", "By Löwdin's projections, Al's p orbital along the axis of Vzz holds 0.63 electrons, and the two across it 0.75 each on average. These counts move charge from anions to cations, so they compare only between sites with like neighbours, and to about 0.03 electron. In our tests an imbalance of under 0.2 electron followed the gradient poorly.", "At Zn and Ga, a coarser mesh of k-points may change the gradient by up to a quarter, or by 0.04 × 10²¹ V/m² where it is small.", "Where the asymmetry is near 1, Vzz's sign and axis say little."]}, "run_times": {"this_property": ["r²SCAN single point with electric field gradients (9 atoms, 3,000 k-points): 12 s on 16 vCPUs (AMD EPYC).", "r²SCAN single point with electric field gradients (9 atoms, 1,296 k-points): 16 s on 4 vCPUs (AMD EPYC).", "r²SCAN single point (9 atoms, 648 k-points): 15 s on 4 vCPUs (AMD EPYC).", "Together these used 5.3 vCPU-minutes."]}}